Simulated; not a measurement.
{"formula": "LaY2Ga6", "space_group": "P6/mmm", "property": "Bader charges", "method": {"name": "r²SCAN, with Bader's analysis of the density", "program": "our DFT code", "known_error": "In our tests on over 100 crystals, our DFT code's and VASP's mean charges of an element differed by 0.01 e in the median, and by about 0.3 e at most, in perchlorates, where our DFT code's match a calculation with all the electrons."}, "notes": ["A Bader charge is not an oxidation state: in a salt it's usually smaller, and in an alloy it also counts how the atoms share the space.", "Our own script averages the atoms' charges, and gives any maximum of the density on a bond between two like atoms of a non-metal or metalloid to those atoms.", "Electrons between the atoms, as in an electride, count as an atom's unless the density has a maximum there."], "values": {"mean_charges_e": {"La": 1.43, "Y": 1.66, "Ga": -0.79}, "mean_basin_volumes_Å3": {"La": 22.9, "Y": 17.6, "Ga": 23.2}}, "structure": {"cell": {"a": 7.307, "c": 4.26}, "sites": [["La", "1a", 0, 0, 0], ["Y", "2c", "1/3", "2/3", 0], ["Ga", "6k", 0.3356, 0, 0.5]], "relaxed_in": "r²SCAN", "starting_structure": "a calculated one from the Alexandria database"}, "ground_state": {"method": "r²SCAN", "program": "our DFT code", "energy_above_hull_meV_per_atom": 11, "magnetic_order": "none"}, "run_times": {"this_property": ["Our DFT code, r²SCAN single point with Bader charges (9 atoms, 588 k-points): 26 s on 4 vCPUs (AMD EPYC)."]}}